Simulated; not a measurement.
{"formula": "Sr3Ir2Zn3", "space_group": "Cmcm", "property": "plasma frequency and Fermi velocity", "method": {"name": "r²SCAN", "program": "The DFT code and BoltzTraP2 26.3.1", "known_error": "In our tests on 28 metals, its plasma frequencies missed the measured ones by 13% in the median and were mostly too high, most of all in the magnets Fe and FeSn, at 1.7 and 2.6 times the measured."}, "notes": ["BoltzTraP2 interpolated the bands from 258 irreducible k-points. The sums over the Fermi surface are at 300 K, without spin–orbit coupling. The plasma frequency is Drude's, unscreened. All electrons are taken to have one mean free path λ, which isn't calculated. Correlations that make electrons heavier are left out."], "values": {"plasma_frequency_eV": 2.73, "rms_fermi_velocity_1e5_m_per_s": 4.73, "resistivity_times_mean_free_path_1e-16_ohm_m2": 34.3, "lowest_plasma_frequency_eV": 2.07, "highest_plasma_frequency_eV": 3.27, "resistivity_times_mean_free_path_along_best_axis_1e-16_ohm_m2": 28.3, "resistivity_times_mean_free_path_along_worst_axis_1e-16_ohm_m2": 50.6}, "structure": {"cell": {"a": 4.354, "b": 11.152, "c": 15.942}, "sites": [["Sr", "4c", 0, 0.1405, 0.25], ["Sr", "8f", 0, 0.4351, 0.1043], ["Ir", "8f", 0, 0.2715, 0.6097], ["Zn", "4c", 0, 0.8299, 0.25], ["Zn", "8f", 0, 0.1735, 0.0377]], "relaxed_in": "r²SCAN", "starting_structure": "a calculated one from the Alexandria database"}, "ground_state": {"method": "r²SCAN", "program": "dft", "energy_above_hull_meV_per_atom": 8, "magnetic_order": "none"}, "notes_on_the_results": {"notes": ["The plasma frequency is 3.27 eV along c, 2.70 along a and 2.07 along b, with a root mean square of 2.73. On their own k-mesh, these sums have 0.31 states per eV and atom at the Fermi level.", "The resistivity times λ is 28.3 × 10⁻¹⁶ Ω m² along c, 30.9 along a and 50.6 along b, with a harmonic mean of 34.3."]}, "run_times": {"this_property": ["r²SCAN single point with band energies, 5 runs (16 atoms, 120 k-points): from 17 s (bands at 54 k-points) to 74 s (bands at 320 k-points) on 16 vCPUs (AMD EPYC), summing to 3.7 min.", "BoltzTraP2, band interpolation and Boltzmann transport, 3 runs (16 atoms, 8 bands): from 4 s (54 irreducible k-points) to 4 s (258 irreducible k-points) on 4 vCPUs (AMD EPYC), summing to 12 s.", "Together these used 59 vCPU-minutes."]}}